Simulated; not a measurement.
{"formula": "BaTi2F10", "space_group": "C2/c", "property": "point defect", "of": {"defect": "La on Ba's site"}, "method": {"name": "HSE06 supercell at one k-point, with the atoms held where r²SCAN left them after a search in PBEsol, and corrected for its size", "program": "VASP 6.6.1, with our DFT code for the band gap and the permittivities, and pydefect 0.10.1 for the correction"}, "notes": ["Charges from +1 to −1 were calculated, in a supercell of 78 atoms whose images lie 10.9 Å apart. There, at one mean-value k-point, away from Γ, VASP relaxed ten defect structures with PBEsol, and then, with r²SCAN, the best at each charge that the defect held. A relaxation stops, often at its first step in the second functional, once it is predicted to gain under 4 meV more in the first or 8 meV in the second, and that gain is counted. One that runs out of steps may have up to 50 meV left. The size correction (after Kumagai and Oba) uses a static permittivity of 9.0 to 12.4 by axis.", "Only the nearest neighbours are listed, so longer bonds may be left out.", "The remaining notes are on the crystal's structure and ground state.", "The gap of a halide in r²SCAN is typically 25 to 35% too narrow, by our tests."], "caution": "Some of these results are doubtful; see the notes after them.", "values": {"host_band_gap_eV": 6.2, "stable_charges": [1, 0], "further_charges_may_be_stable": true, "transition_levels": [{"charges": "+1/0", "above_valence_band_eV": 5.17, "below_conduction_band_eV": 1.03}]}, "structure": {"cell": {"a": 6.016, "b": 14.763, "c": 8.387, "beta": 107.08}, "sites": [["Ba", "4e", 0, 0.0763, 0.25], ["Ti", "8f", 0.1936, 0.343, 0.1061], ["F", "4e", 0, 0.294, 0.25], ["F", "4e", 0, 0.8026, 0.25], ["F", "8f", 0.0814, 0.3607, 0.552], ["F", "8f", 0.1621, 0.208, 0.0757], ["F", "8f", 0.1835, 0.059, 0.9854], ["F", "8f", 0.2258, 0.4294, 0.2674]], "relaxed_in": "r²SCAN", "starting_structure": "a guess, made by putting other elements into another crystal's structure, and relaxing or resizing it with learned potentials"}, "ground_state": {"method": "r²SCAN", "program": "our DFT code", "energy_above_hull_meV_per_atom": 32, "magnetic_order": "none"}, "notes_on_the_results": {"notes": ["VASP then ran HSE06 on two of the defect's structures and on the perfect cell, with the atoms held. Those are the states that were stable in r²SCAN or might become so, with any other spin that lay lowest in PBEsol but that neither of the two could hold, and the hybrid hasn't tested any other charge. The valence-band top is the perfect cell's highest level, moved by r²SCAN's step from its k-point to the true top, and the gap of 6.2 eV is HSE06's by our DFT code.", "As the Fermi level rises through the gap, the defect's charge goes from +1 to 0. (+1/0) lies 5.17 eV above the valence-band top and 1.03 eV below the conduction-band bottom. No negative state was found to be stable in the gap (but no starting structure put a second electron into the first one's distortion).", "Counting from the valence-band top, the study from r²SCAN's energies, in the same gap, has (+1/0) at 4.49 eV. That study's energy at a charge of 0 isn't plain r²SCAN's, whose self-interaction tends to spread a carrier. The trapped electron's energy is taken from its orbital, as calculated in the same structure without that carrier.", "At a charge of +1, it has 10 F at 2.45 to 2.88 Å, where Ba had 11 F at 2.74 to 3.21 Å (of which 1 F is now 3.47 Å away). At a charge of 0, with one unpaired electron and 94% of the atoms' spin on one Ti, it has 10 F at 2.37 to 2.90 Å, where Ba had 11 F at 2.74 to 3.21 Å (of which 1 F is now 3.50 Å away), and lies 0.3 Å off the site.", "With self-interaction taken out, the study in r²SCAN traps an electron 1.71 eV from the conduction-band bottom, at a charge of 0. Methods can differ by half an eV or more on such a carrier, even on one structure.", "Where La has a partly filled d or f shell, its levels are less sure, since its structures and spins come from semilocal functionals, and a hybrid too can misplace such a shell. At a charge of −1 the extra electrons spread widely from each of the search's usual starting structures that settled in PBEsol, whose conduction band lies too low. A DX centre isn't ruled out.", "HSE06 often makes so wide a gap too narrow, by a few tenths of an eV or, in the widest, by over 2 eV, so levels may lie further from one edge or both than is given, and one just inside the true gap may be missed."], "on_the_method": {"known_error": "Twenty donors' levels were 0.13 eV from measured ones on average, but the eight deeper than 0.1 eV were 0.3 off and the worst 1.2."}}, "run_times": {"this_property": ["Our DFT code, r²SCAN single point (26 atoms, 40 k-points): 16 s on 4 vCPUs (Intel Xeon).", "Our DFT code, HSE06 single point with band energies (26 atoms, 20 k-points, bands at 2 k-points): 2.2 min on 16 vCPUs (Intel Xeon).", "Our DFT code, r²SCAN single point with band energies (26 atoms, 60 k-points, bands at 4 k-points): 6 s on 16 vCPUs (AMD EPYC).", "Our DFT code, r²SCAN DFPT Γ-point phonons, permittivity and Born charges with their ground state (26 atoms, 40 k-points, further k-points of its own for the field's response): 66 s on 16 vCPUs (AMD EPYC).", "pydefect, finite-size charge corrections, 18 runs: 2 to 4 s each on 4 vCPUs (Intel Xeon), summing to 54 s.", "Its runs, timed or not, include those on the perfect crystal, and the semilocal search for the defect's structures."]}}